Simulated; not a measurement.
{"formula": "Mg4HgS5", "space_group": "R3m", "property": "infrared spectrum", "method": {"name": "r²SCAN, from the harmonic vibrations at Γ and the Born charges", "program": "dft", "known_error": "In our tests of r²SCAN on 200 measured infrared and Raman lines of 41 crystals, half of the frequencies were within 1.6% and nine in ten within 7%, soft ones worst, but no intensity was compared with a measurement."}, "notes": ["By symmetry, the optical modes are 9A1 + 9E, seen in both Raman and infrared spectra.", "Only a few kinds of bond are examined in naming a mode's motion, so it may also stretch others.", "The lines are at their harmonic, transverse frequencies. Stability away from Γ wasn't calculated. Intensities are areas, averaged over directions and for a mole of the formula as it's written. A relative one has the largest as 100. Brackets give the direction of the field that is absorbed. Only the main shares of the kinetic energy are given.", "The values leave out spin–orbit coupling.", "The remaining notes are on the crystal's structure and ground state.", "The gap in r²SCAN is typically 20 to 30% too narrow, by our tests."], "caution": "Some of these results are doubtful; see the notes after them.", "structure": {"cell": {"a": 4.044, "c": 49.432}, "sites": [["Mg", "3a", 0, 0, 0], ["Mg", "3a", 0, 0, 0.1969], ["Mg", "3a", 0, 0, 0.3988], ["Mg", "3a", 0, 0, 0.7978], ["Hg", "3a", 0, 0, 0.597], ["S", "3a", 0, 0, 0.1472], ["S", "3a", 0, 0, 0.3492], ["S", "3a", 0, 0, 0.5454], ["S", "3a", 0, 0, 0.7482], ["S", "3a", 0, 0, 0.9505]], "relaxed_in": "r²SCAN", "starting_structure": "a calculated one from the Alexandria database"}, "values": {"infrared_active_lines": 18, "strongest_line_cm-1": 328, "its_intensity_km_per_mol": 1121, "total_intensity_km_per_mol": 3800, "highest_polar_longitudinal_frequency_cm-1": 422, "lines": [{"frequency_cm-1": 27, "symmetry": "E (⊥ c)", "relative_intensity": 0, "raman_active": true, "kinetic_energy": "Hg 46%, S 32%, Mg 22%"}, {"frequency_cm-1": 52, "symmetry": "E (⊥ c)", "relative_intensity": 0, "raman_active": true, "kinetic_energy": "S 56%, Mg 44%"}, {"frequency_cm-1": 68, "symmetry": "E (⊥ c)", "relative_intensity": 0, "raman_active": true, "kinetic_energy": "S 55%, Mg 44%"}, {"frequency_cm-1": 85, "symmetry": "E (⊥ c)", "relative_intensity": 0, "raman_active": true, "kinetic_energy": "S 55%, Mg 45%"}, {"frequency_cm-1": 90, "symmetry": "A1 (∥ c)", "relative_intensity": 0, "raman_active": true, "kinetic_energy": "Hg 45%, S 34%, Mg 22%"}, {"frequency_cm-1": 141, "symmetry": "A1 (∥ c)", "relative_intensity": 0, "raman_active": true, "kinetic_energy": "S 58%, Mg 42%"}, {"frequency_cm-1": 194, "symmetry": "A1 (∥ c)", "relative_intensity": 3, "raman_active": true, "kinetic_energy": "S 57%, Mg 34%"}, {"frequency_cm-1": 205, "symmetry": "E (⊥ c)", "relative_intensity": 42, "raman_active": true, "kinetic_energy": "S 90%", "motion": "stretches Hg–S"}, {"frequency_cm-1": 253, "symmetry": "A1 (∥ c)", "relative_intensity": 0, "raman_active": true, "kinetic_energy": "S 66%, Mg 34%"}, {"frequency_cm-1": 278, "symmetry": "A1 (∥ c)", "relative_intensity": 23, "raman_active": true, "kinetic_energy": "S 89%", "motion": "stretches Hg–S"}, {"frequency_cm-1": 324, "symmetry": "E (⊥ c)", "relative_intensity": 0, "raman_active": true, "kinetic_energy": "Mg 55%, S 45%", "motion": "stretches Mg–S"}, {"frequency_cm-1": 326, "symmetry": "E (⊥ c)", "relative_intensity": 25, "raman_active": true, "kinetic_energy": "Mg 56%, S 44%", "motion": "stretches Mg–S"}, {"frequency_cm-1": 328, "symmetry": "E (⊥ c)", "relative_intensity": 100, "raman_active": true, "kinetic_energy": "Mg 56%, S 44%", "motion": "stretches Mg–S"}, {"frequency_cm-1": 336, "symmetry": "A1 (∥ c)", "relative_intensity": 82, "raman_active": true, "kinetic_energy": "Mg 55%, S 45%", "motion": "stretches Mg–S"}, {"frequency_cm-1": 339, "symmetry": "E (⊥ c)", "relative_intensity": 53, "raman_active": true, "kinetic_energy": "Mg 57%, S 43%", "motion": "stretches Mg–S"}, {"frequency_cm-1": 358, "symmetry": "A1 (∥ c)", "relative_intensity": 2, "raman_active": true, "kinetic_energy": "Mg 65%, S 35%", "motion": "stretches Mg–S"}, {"frequency_cm-1": 388, "symmetry": "A1 (∥ c)", "relative_intensity": 5, "raman_active": true, "kinetic_energy": "Mg 60%, S 40%", "motion": "stretches Mg–S"}, {"frequency_cm-1": 406, "symmetry": "A1 (∥ c)", "relative_intensity": 0, "raman_active": true, "kinetic_energy": "Mg 58%, S 42%", "motion": "stretches Mg–S"}]}, "ground_state": {"method": "r²SCAN", "program": "dft", "energy_above_hull_meV_per_atom": 38, "magnetic_order": "none"}, "notes_on_the_results": {"notes": ["The second strongest line, at 336 cm⁻¹, is 82% as strong as the strongest, so a small error could make them change places.", "The Born charges, as means over directions and each element's atoms, are 1.95 for Mg, 2.33 for Hg and −2.02 for S. A line's dipole needn't follow from the mean Born charges, since their principal values run from 1.74 to 2.63 for Hg."]}, "run_times": {"this_property": ["r²SCAN DFPT Γ-point phonons, permittivity and Born charges with their ground state (10 atoms, 100 k-points, further k-points of its own for the field's response): 55 s on 16 vCPUs (AMD EPYC)."]}}